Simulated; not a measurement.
{"formula": "SrCa3Rh", "space_group": "Pm", "property": "relaxed structure and formation energy", "method": {"name": "r²SCAN", "program": "dft", "known_error": "On alloys and other crystals with few anions or none in our tests, it missed measured formation enthalpies by 0.05 eV per atom and volumes by 1.5% on average. Its competing phases and elements may have used any of our builds. Put on one zero, their energies agreed within 0.13 meV per atom in nine of ten, but about one magnetic run in fifty ended in another state."}, "notes": ["A learned potential took the relaxation's first steps, and DFT finished it. No distortion of lower symmetry was looked for, except any that an order of spins or orbitals brings, so the crystal may be unstable against one.", "The hull is built from a list of measured and predicted phases of these elements, in the same method. Most of those were relaxed by a learned potential and then loosely by DFT, which in a few left the potential's cell as it was.", "In our tests the cohesive energies of 22 transition metals missed by 0.4 eV per atom on average, and a compound carries its elements' errors in proportion.", "The states at the Fermi level are averaged over about 0.1 eV.", "A label such as Sr1 counts that element's sites, in the structure's order.", "The formation energy is relative to fcc Sr (ferromagnetic in r²SCAN, unlike the real metal; the moments lower that metal by about 8 meV per Sr atom), fcc Ca and fcc Rh.", "Our list of phases has no other structure of this formula, so none was compared."], "caution": "Some of these results are doubtful; see the notes after them.", "values": {"formation_energy_eV_per_atom": -0.201, "energy_above_hull_meV_per_atom": 43, "cohesive_energy_eV_per_atom": 2.9, "band_gap_eV": 0.0, "states_at_fermi_level_per_eV_per_atom": 0.57, "unenhanced_sommerfeld_coefficient_mJ_per_K2_per_mol_of_atoms": 1.34, "density_g_per_cm3": 2.94, "volume_Å3_per_atom": 35.14, "magnetic_order": "ferromagnetic", "kind_of_order_is_decided_in_this_method": false, "net_moment_μB_per_formula_unit": 0.25, "dimensions_of_bonding": 3, "is_polar": true, "nearest_neighbours_Å": {"Ca–Rh": 2.86, "Sr–Rh": 3.14}, "neighbours": {"Sr1": "1 Rh at 3.29 Å, 8 Ca at 3.72 to 4.13 Å and 2 Sr at 4.08 Å", "Sr2": "2 Rh at 3.14 Å (81° apart), 6 Ca at 3.47 to 4.09 Å and 2 Sr at 4.08 Å", "Ca1": "2 Rh at 2.91 Å (89° apart), 4 Ca (1 at 3.48, 1 at 3.62 and 2 at 3.71 Å) and 3 Sr (1 at 4.06 and 2 at 4.09 Å) [4 more Ca at 4.08 to 4.18 Å]", "Ca2": "3 Rh (2 at 2.87 and 1 at 3.39 Å, the nearest two 91° apart), 8 Ca at 3.42 to 4.08 Å and 3 Sr (2 at 3.94 and 1 at 4.13 Å)", "Ca3": "2 Rh at 3.00 Å (86° apart), 10 Ca at 3.48 to 4.25 Å and 2 Sr at 4.22 Å", "Ca4": "1 Rh at 3.46 Å, 10 Ca at 3.71 to 4.25 Å and 2 Sr at 4.06 Å", "Ca5": "3 Rh (2 at 2.86 and 1 at 3.23 Å, the nearest two 91° apart), 8 Ca at 3.42 to 4.14 Å and 3 Sr (2 at 3.72 and 1 at 3.87 Å)", "Ca6": "2 Rh at 2.92 Å (89° apart), 3 Sr (1 at 3.47 and 2 at 3.79 Å) and 2 Ca at 3.80 and 3.90 Å", "Rh1": "5 Ca (2 at 2.86, 2 at 2.92 and 1 at 3.39 Å) and 3 Sr (2 at 3.14 and 1 at 3.29 Å)", "Rh2": "8 Ca at 2.87 to 3.46 Å"}, "lowest_mixture_of_other_formulas": [{"formula": "Ca3Rh", "space_group": "Pnma", "share_of_atoms": 0.8, "formation_energy_eV_per_atom": -0.305, "structure_is_by_analogy": true}, {"formula": "Sr", "share_of_atoms": 0.2}], "energy_above_that_mixture_meV_per_atom": 43}, "structure": {"cell": {"a": 9.066, "b": 4.081, "c": 9.691, "beta": 101.43}, "sites": [["Sr", "1a", 0, 0, 0], ["Sr", "1b", 0.4236, 0.5, 0.1418], ["Ca", "1a", 0.2104, 0, 0.4108], ["Ca", "1a", 0.3526, 0, 0.7873], ["Ca", "1a", 0.5996, 0, 0.5195], ["Ca", "1b", 0.0165, 0.5, 0.6409], ["Ca", "1b", 0.662, 0.5, 0.8518], ["Ca", "1b", 0.8122, 0.5, 0.2464], ["Rh", "1a", 0.6539, 0, 0.0572], ["Rh", "1b", 0.3825, 0.5, 0.5869]], "relaxed_in": "r²SCAN", "before_relaxation": {"source": "a calculated one from the Alexandria database", "space_group": "Pm", "cell": {"a": 8.995, "b": 4.108, "c": 9.571, "beta": 101}, "sites": [["Sr", "1a", 0, 0, 0], ["Sr", "1b", 0.4192, 0.5, 0.1475], ["Ca", "1a", 0.2063, 0, 0.4099], ["Ca", "1a", 0.3538, 0, 0.7924], ["Ca", "1a", 0.6027, 0, 0.5162], ["Ca", "1b", 0.0198, 0.5, 0.6432], ["Ca", "1b", 0.6634, 0.5, 0.8498], ["Ca", "1b", 0.8146, 0.5, 0.2489], ["Rh", "1a", 0.6515, 0, 0.0607], ["Rh", "1b", 0.3816, 0.5, 0.5842]]}}, "notes_on_the_results": {"notes": ["The magnetic order is undecided, since no order with opposed spins was tried. DFT often gives a metal weak moments that the real one lacks, so this one's may not be real."]}, "run_times": {"relaxation_and_ground_state": ["The learned potential PET-MAD, first guess at the structure, which DFT may not use (10 atoms): 11 s on 4 vCPUs (AMD EPYC).", "r²SCAN single point, 2 runs (10 atoms): 28 s (90 k-points, light settings) and 90 s (30 k-points, spin-polarised) on 4 vCPUs (Intel Xeon).", "r²SCAN single point, 2 runs (10 atoms, 90 k-points, spin-polarised, light settings): 21 to 52 s each on 16 vCPUs.", "r²SCAN relaxation, 4 runs (10 atoms): from 67 s (240 k-points, 4 steps) to 4.4 min (240 k-points, spin-polarised, 3 steps) on 16 vCPUs, summing to 9.2 min.", "r²SCAN single point with band energies (10 atoms, 240 k-points, bands at 210 k-points, spin-polarised): 4.3 min on 16 vCPUs (Intel Xeon).", "Together these used 4.1 vCPU-hours."]}}